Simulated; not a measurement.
{"formula": "C11H9ClN2O4", "space_group": "P-1", "property": "refractive index and optical absorption", "method": {"name": "r²SCAN+rVV10 by independent particles, moved to HSE06's gap, without excitons, local fields, phonons or spin–orbit coupling", "program": "dft", "known_error": "In our tests on three crystals of molecules or rare-gas atoms the refractive index was 6 to 9% too high, partly because their relaxed cells are denser than the measured ones."}, "notes": ["Local fields, which are strong in a molecule or a molecular ion, would lower the index most along its bonds, and can halve the birefringence, though they hardly changed a carbonate's.", "The onsets rest on HSE06's gap, which is too narrow in such crystals, and leave out excitons, which lower a real edge and so take back much of that error, or reverse it. In our two tests, that gap lay 0.3 and 0.4 eV above the measured edge of absorption.", "Coordinates of k are in the reciprocal axes of the conventional cell."], "caution": "The crystal's structure or ground state is in some doubt; see the notes after the results.", "structure": {"cell": {"a": 7.49, "b": 7.184, "c": 11.179, "alpha": 107.3, "beta": 98.57, "gamma": 104.9}, "sites": [["C", "2i", 0.035, 0.3974, 0.1834], ["C", "2i", 0.0353, 0.2064, 0.9541], ["C", "2i", 0.078, 0.0679, 0.7335], ["C", "2i", 0.1172, 0.0126, 0.317], ["C", "2i", 0.12, 0.3232, 0.0889], ["C", "2i", 0.1363, 0.5215, 0.3126], ["C", "2i", 0.1501, 0.1683, 0.8656], ["C", "2i", 0.1625, 0.8701, 0.1011], ["C", "2i", 0.17, 0.62, 0.822], ["C", "2i", 0.2335, 0.9798, 0.2321], ["C", "2i", 0.3403, 0.5854, 0.3778], ["H", "2i", 0.1758, 0.1001, 0.4189], ["H", "2i", 0.1743, 0.0477, 0.6711], ["H", "2i", 0.232, 0.5634, 0.8932], ["H", "2i", 0.2629, 0.851, 0.0422], ["H", "2i", 0.2604, 0.777, 0.8414], ["H", "2i", 0.2728, 0.3622, 0.1192], ["H", "2i", 0.3542, 0.5561, 0.4686], ["H", "2i", 0.4153, 0.5018, 0.3169], ["H", "2i", 0.4087, 0.7501, 0.401], ["O", "2i", 0.0462, 0.7043, 0.4892], ["O", "2i", 0.1738, 0.4942, 0.6964], ["O", "2i", 0.4254, 0.1835, 0.9975], ["O", "2i", 0.4521, 0.3336, 0.8562], ["N", "2i", 0.0182, 0.5863, 0.3787], ["N", "2i", 0.3568, 0.2348, 0.9104], ["Cl", "2i", 0.4782, 0.0879, 0.2939]], "relaxed_in": "r²SCAN+rVV10", "starting_structure": "a measured one from the Crystallography Open Database"}, "values": {"refractive_index_at_long_wavelengths": 2.01, "electronic_permittivity": 4.04, "refractive_index_at_589_nm": 2.39, "refractive_index_at_589_nm_by_polarisation": {"at 16° from b": 1.64, "nearly perpendicular to the bc plane": 2.05, "at 34° from c": 3.19}, "birefringence_at_long_wavelengths": 0.813, "birefringence_at_589_nm": 1.543, "abbe_number": null, "onset_of_direct_absorption_at_1_per_μm_eV": 2.21, "onset_above_band_gap_eV": 0.05, "onset_of_direct_absorption_at_10_per_μm_eV": 2.41, "direct_absorption_at_589_nm_per_μm": 0, "efficiency_of_an_ideal_solar_cell_0.5_μm_thick_by_direct_absorption_percent": 17.7}, "ground_state": {"method": "r²SCAN+rVV10", "program": "dft", "energy_above_hull_meV_per_atom": 510, "magnetic_order": "none"}, "notes_on_the_results": {"notes": ["Every transition is moved up by 0.76 eV, which makes the least direct gap 2.21 eV, as in HSE06. The band gap in HSE06 is 2.16 eV, and without phonons nothing is absorbed between the two.", "The transition across r²SCAN+rVV10's least direct gap, at the zone-boundary point k = (0.5, 0, 0), is weak: its Kane energy 2|p|²/m is 0.17 eV, as a mean over polarisations. The first transition at that point whose mean Kane energy is 1 eV or more lies 0.77 eV higher.", "Some polarisation reaches 1 per μm at 2.21 eV, and each has done so by 3.61 eV. But they don't all reach it at once until 3.81 eV.", "Up to 9 eV, the mean ε₂, smoothed by 0.1 eV, has 8 peaks, of which the lowest in energy and the most prominent are 3.0 at 2.5 eV, 6.5 at 3.0 eV, 3.9 at 3.6 eV and 3.8 at 5.7 eV.", "The mean index doesn't rise from 656 nm to 486, where it is 2.24 and 2.00, so it has no Abbe number.", "Sunlight (AM1.5G) offers 11.3 mA/cm² above the band gap of 2.16 eV, of which a film 500 nm thick on a mirror, with no reflection at its front, absorbs 10.3. With only the radiative loss of a perfect absorber with that gap, a film's efficiency would be 17.7%.", "The remaining notes are on the crystal's structure and ground state.", "Its volume ends 7% smaller and its cell's b ends 7% shorter than in the measured structure from which it began. The calculation leaves out thermal and zero-point expansion.", "In our tests on crystals of molecules, so narrow a gap in r²SCAN+rVV10 was typically 25 to 40% narrower than HSE06's, which may itself be too narrow."]}, "run_times": {"this_property": ["HSE06 single point with band energies (54 atoms, 24 k-points, bands at 4 k-points): 59 s on 32 vCPUs (Intel Xeon).", "r²SCAN+rVV10 single point with independent-particle optics (54 atoms, 40 k-points, 225 bands, k·p interpolation between the k-points): 33 s on 16 vCPUs (AMD EPYC).", "r²SCAN+rVV10 single point with independent-particle optics (54 atoms, 40 k-points, 1 k-point for the optics, 65 empty bands): 27 s on 16 vCPUs (AMD EPYC).", "Together these used 47 vCPU-minutes."]}}